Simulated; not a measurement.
{"formula": "K2HfTe3O12", "space_group": "R-3m", "property": "orbital make-up of the electronic states", "method": {"name": "r²SCAN, with Löwdin's projections of the states", "program": "our DFT code", "known_error": "In our tests on 61 crystals, our DFT code and VASP agreed within 0.05 eV on a centre and 1 point on a share nine times in ten, but another choice of orbitals often changes a share by 10 to 60% of itself, and typically moves a centre by 0.1 eV, or by 0.3 for an early metal's d and 0.7 for a metal's p."}, "notes": ["Our DFT code projects the states on free atoms' orbitals, made orthogonal by Löwdin's method, and our own script averages over energy, so counts and shares are approximate.", "A shell's centre is the mean energy of the middle 80% of its filled states, over all its element's atoms, and its marks are the means around their 10% and 90% points. Its count includes its share of the bonds, so a formally empty shell has one too.", "What a shell has below the lowest energy that is counted, as in the 2s bands of N, O and F, is left out, so its count can be short.", "Energies are from the valence-band top, and states are counted down to −12 eV, or −17 for K 3p and Te 5s. A shell may have gaps between its marks, so its centre is a mean and needn't be a level. Weight in a distant band can pull a mark far out, and the centre too.", "The shares of the highest filled and the lowest empty state are means over any states that are degenerate with them. Those within 0.3 eV can differ, since a flatter band nearby can outweigh that state.", "The rest of the states lies in shells that aren't named, such as most elements' outer s, or in no orbital, as between the atoms. Most metals' empty p shells aren't projected on, so their neighbours' counts and shares take in part of that weight.", "These states are calculated without spin–orbit coupling, which would split Hf 5d and Te 5p.", "The remaining notes are on the crystal's structure and ground state.", "The gap in r²SCAN is typically 20 to 30% too narrow, by our tests."], "structure": {"cell": {"a": 7.213, "c": 17.996}, "sites": [["K", "6c", 0, 0, 0.3717], ["Hf", "3a", 0, 0, 0], ["Te", "9d", 0.5, 0, 0.5], ["O", "18h", 0.1318, 0.8682, 0.1883], ["O", "18h", 0.1352, 0.8648, 0.9349]], "relaxed_in": "r²SCAN", "starting_structure": "a calculated one from the Alexandria database"}, "values": {"filled_shells": {"K 3p": {"electrons_per_atom": 6.0, "centre_eV": -11.66, "lower_mark_eV": -11.7, "upper_mark_eV": -11.6}, "Hf 5d": {"electrons_per_atom": 1.7, "centre_eV": -3.12, "lower_mark_eV": -6.2, "upper_mark_eV": -1.1}, "Te 5s": {"electrons_per_atom": 0.6, "centre_eV": -9.71, "lower_mark_eV": -10.9, "upper_mark_eV": -6.2}, "Te 5p": {"electrons_per_atom": 1.2, "centre_eV": -5.62, "lower_mark_eV": -8.3, "upper_mark_eV": -3.2}, "O 2p": {"electrons_per_atom": 5.0, "centre_eV": -2.25, "lower_mark_eV": -6.1, "upper_mark_eV": -0.5}}, "shares_within_0.3_eV_of_the_valence_band_top_percent": {"O 2p": 97, "Hf 5d": 1, "the rest": 1}, "shares_within_0.3_eV_of_the_conduction_band_bottom_percent": {"O 2p": 38, "Te 5s": 34, "Hf 5d": 7, "the rest": 21}, "shares_of_the_highest_filled_state_percent": {"O 2p": 99, "the rest": 1}, "shares_of_the_lowest_empty_state_percent": {"O 2p": 36, "Te 5s": 34, "Hf 5d": 7, "the rest": 23}}, "ground_state": {"method": "r²SCAN", "program": "our DFT code", "energy_above_hull_meV_per_atom": 0, "magnetic_order": "none"}, "notes_on_the_results": {"notes": ["The highest energy at which K 3p holds most of the states is −11.61 eV, and the next band begins 0.55 eV above that."]}, "run_times": {"this_property": ["Our DFT code, r²SCAN single point with density of states (18 atoms, 5×5×5 k-mesh, 10×10×10 k-mesh for the density of states): 17 s on 16 vCPUs (AMD EPYC)."]}}